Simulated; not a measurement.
{"formula": "Mg8In3", "space_group": "C2/m", "property": "electric field gradients and quadrupole couplings", "method": {"name": "r²SCAN", "program": "dft", "known_error": "In our tests on 74 crystals, 83 quadrupole couplings of various elements lay typically 10% from the measured ones, and within 25% four times in five, though small ones can be far off."}, "notes": ["The gradients are for atoms at rest. Vzz is the tensor's principal value of largest size. A coupling is the size of eQVzz/h, for the isotope's tabulated quadrupole moment Q (Stone, IAEA, INDC(NDS)-0833, 2021). A site's number counts its element's sites in the structure's order.", "Spin–orbit coupling is left out, which can move the gradients at and beside In. In our tests it moved some heavy elements' by next to nothing, and Bi's in Bi₂Se₃ by over half."], "caution": "Some of these results are doubtful; see the notes after them.", "structure": {"cell": {"a": 9.96, "b": 4.468, "c": 11.479, "beta": 105.03}, "sites": [["Mg", "4i", 0.1795, 0, 0.2712], ["Mg", "4i", 0.2745, 0, 0.9109], ["Mg", "4i", 0.3663, 0, 0.5461], ["Mg", "4i", 0.4535, 0, 0.1817], ["In", "2a", 0, 0, 0], ["In", "4i", 0.0971, 0, 0.6401]], "relaxed_in": "r²SCAN", "starting_structure": "a calculated one from the Alexandria database"}, "values": {"sites": {"Mg1": {"Vzz_1e21_V_per_m2": 0.18, "asymmetry": 0.24, "isotope": "25Mg", "quadrupole_coupling_size_MHz": 0.864, "highest_NQR_line_MHz": 0.256}, "Mg2": {"Vzz_1e21_V_per_m2": 0.14, "asymmetry": 0.26, "isotope": "25Mg", "quadrupole_coupling_size_MHz": 0.658, "highest_NQR_line_MHz": 0.195}, "Mg3": {"Vzz_1e21_V_per_m2": 0.09, "asymmetry": 0.88, "isotope": "25Mg", "quadrupole_coupling_size_MHz": 0.438, "highest_NQR_line_MHz": 0.118}, "Mg4": {"Vzz_1e21_V_per_m2": -0.37, "asymmetry": 0.08, "isotope": "25Mg", "quadrupole_coupling_size_MHz": 1.79, "highest_NQR_line_MHz": 0.535}, "In1": {"Vzz_1e21_V_per_m2": 3.43, "asymmetry": 0.42, "Vzz_axis": "at 45° to its shortest bond (to Mg)", "isotope": "115In", "quadrupole_coupling_size_MHz": 64.0, "highest_NQR_line_MHz": 10.5}, "In2": {"Vzz_1e21_V_per_m2": 4.62, "asymmetry": 0.4, "Vzz_axis": "at 53° to its shortest bond (to Mg)", "isotope": "115In", "quadrupole_coupling_size_MHz": 86.2, "highest_NQR_line_MHz": 14.2}}}, "ground_state": {"method": "r²SCAN", "program": "dft", "energy_above_hull_meV_per_atom": 18, "magnetic_order": "none"}, "notes_on_the_results": {"notes": ["At In1, a coarser mesh of k-points changes the gradient by 17%.", "At In2, a coarser mesh of k-points changes the gradient by 6%.", "By Löwdin's projections, In1's p orbital along the axis of Vzz holds 1.20 electrons, and the two across it 1.21 each on average; In2's p orbital along the axis of Vzz holds 1.03 electrons, and the two across it 1.20 each on average. These counts move charge from anions to cations, so they compare only between sites with like neighbours, and to about 0.03 electron. In our tests an imbalance of under 0.2 electron followed the gradient poorly.", "At Mg1, Mg2, Mg3 and Mg4, a coarser mesh of k-points may change the gradient by up to a quarter, or by 0.04 × 10²¹ V/m² where it is small.", "Where the asymmetry is near 1, Vzz's sign and axis say little."]}, "run_times": {"this_property": ["r²SCAN single point with electric field gradients, 2 runs (11 atoms): 8 s (384 k-points) and 17 s (768 k-points) on 16 vCPUs (AMD EPYC).", "r²SCAN single point (11 atoms, 384 k-points): 15 s on 16 vCPUs (AMD EPYC).", "Together these used 11 vCPU-minutes."]}}